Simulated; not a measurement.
{"material": "ZrO2 with Gd on 6.25% of the cation sites and compensating vacancies on 1.56% of the O sites, stress-free", "wanted": "its permittivity, stiffness and piezoelectric constants", "series": ["Fluorite oxides with 2 Gd on cation sites and 1 anion vacancy, in a cell of 32 formula units, stress-free: the host changes", "ZrO2 with 2 X on cation sites and 1 anion vacancy, in a cell of 32 formula units, stress-free: the element X changes", "ZrO2 with 2n Gd on cation sites and n anion vacancies, in a cell of 32 formula units, stress-free: the number n changes"], "method": "Plane-wave PAW DFT in our DFT code, at 0 K, in a neutral periodic cell of 32 formula units, Zr30Gd2O63, with a smooth cutoff centred at 570 eV (510 in HSE06). Structures were searched with the learned potential PET-MAD, and relaxed on the forces of r²SCAN+rVV10. The cations are in one fixed quasi-random arrangement. Vacancies and guest anions are on the lowest sites that a search of each stress-free phase found. The search for the tetragonal phase leans against forms in which Hf and Zr lose their eighth bond, so such a form can lie lower. The cell's edges are relaxed and its angles held, but for the monoclinic one. The 4f shell of Gd is held in the core. Values in r²SCAN, PBEsol, LDA and HSE06 are each relaxed again in that functional, on its own lattice. Gaps are between the last filled and the first empty level on four k-points that include Γ, after a search for lower electronic states. Optical permittivities and Born charges are by perturbation theory, on k-points that our DFT code refines. The ions' harmonic response, the stiffness and the Berry phases are by finite differences on the k-point (¼, ¼, ¼), and in HSE06 on those four points.", "definitions": "Permittivities are relative and at fixed strain, stiffnesses are at fixed field, and piezoelectric constants are the proper ones. All are those of one domain, with no part from moving walls, hopping defects or a change of phase. Axes 1, 2 and 3 are x, y and z, which lie along or near each cell's a, b and c. In the polar phase a is the long axis, and c points along the polarisation as counted from the fluorite structure. The tetragonal phase has a cell like the fluorite's, and its fourfold axis is that of its largest shift, which is usually a. d33f is along c, with the plane across it clamped. A mean is a third of the trace. The effective polar frequency is that at which one vibration with all the Born charges' strength would give the ions' part of the permittivity. The shifts are means along axis 3, for a field or a strain along it, and linearity is tested only there. Coordinations are Hoppe's effective ones.", "known_errors": ["Mean errors of r²SCAN+rVV10 against measurements at room temperature, with marks that were set beforehand: monoclinic and polar fluorites' static permittivity, 17% on 4 values (mark 25%); bulk yttria-stabilised zirconia's static permittivity, 21% on 4 values (mark 20%) and 44% on 1 change with doping, which misses; doped tetragonal and cubic films' static permittivity, 41% on 6 values (mark 25%), which misses; yttria-stabilised zirconia's optical permittivity, 9% on 1 value (mark 10%).", "For HfO2 and its alloys alone, the sizes were off by these amounts: static permittivity −31 to +145% (8 values).", "For ZrO2 and its alloys alone, the sizes were off by these amounts: static permittivity −11 to +27% (6 values); optical permittivity +9% (1 value).", "Laboratories differ by up to about half on these permittivities. Stiffnesses, piezoelectric constants, strained films and uncompensated vacancies weren't checked against measurements.", "Against denser k-meshes, in one or two doped cells, the semilocal permittivities, stiffnesses and e33 moved by 0.2% at most, and the shears' e by under 2%, but the one k-point splits tetragonal HfO2's two equal principal values by up to 6%.", "In 16 polar cells VASP, along our DFT code's patterns of shifts, differed on average by 2.9% in the ions' part of ε33, 3.7% in e33 and 0.6% in C33.", "In 3 doped hafnias, the standard deviation between two or three quasi-random arrangements was 0 to 2% in the monoclinic phase's mean static permittivity, 1 to 5% in the polar one's, 18 to 39% in the tetragonal one's and 7 to 43% in e33.", "In 5 doped zirconias, the standard deviation between two or three quasi-random arrangements was 0 to 1% in the monoclinic phase's mean static permittivity, 1 to 10% in the polar one's, 2 to 7% in the tetragonal one's and 3 to 32% in e33."], "phases": {"polar orthorhombic (Pca2₁)": {"mean_static_permittivity": {"r²SCAN+rVV10": 26.6, "r²SCAN": 27.2, "PBEsol": 27.7, "LDA": 27.6, "HSE06": 26.2}, "static_permittivity_11_22_33": {"r²SCAN+rVV10": [21.3, 26.9, 31.7], "r²SCAN": [21.7, 28.0, 31.9], "PBEsol": [22.5, 28.8, 31.8], "LDA": [21.3, 27.0, 34.6], "HSE06": [20.9, 26.8, 30.7]}, "mean_optical_permittivity": {"r²SCAN+rVV10": 4.98, "r²SCAN": 4.96, "PBEsol": 5.43, "LDA": 5.41, "HSE06": 4.61}, "e33_C_per_m2": {"r²SCAN+rVV10": -1.22, "r²SCAN": -1.01, "PBEsol": -1.13, "LDA": -1.26, "HSE06": -0.86}, "e31_C_per_m2": {"r²SCAN+rVV10": -0.73, "r²SCAN": -1.07, "PBEsol": -0.69, "LDA": 0.38, "HSE06": -1.1}, "e32_C_per_m2": {"r²SCAN+rVV10": -1.68, "r²SCAN": -1.62, "PBEsol": -1.52, "LDA": -1.55, "HSE06": -1.47}, "e15_C_per_m2": {"r²SCAN+rVV10": -0.03, "r²SCAN": -0.09, "PBEsol": -0.05, "LDA": 0.08, "HSE06": -0.1}, "e24_C_per_m2": {"r²SCAN+rVV10": 0.84, "r²SCAN": 0.84, "PBEsol": 0.87, "LDA": 0.95, "HSE06": 0.76}, "d33_pm_per_V": {"r²SCAN+rVV10": -2.0, "r²SCAN": -1.1, "PBEsol": -1.9, "LDA": -3.1, "HSE06": -0.7}, "d31_pm_per_V": {"r²SCAN+rVV10": 0.2, "r²SCAN": -1.4, "PBEsol": 0.1, "LDA": 4.4, "HSE06": -1.9}, "d32_pm_per_V": {"r²SCAN+rVV10": -3.9, "r²SCAN": -3.5, "PBEsol": -3.6, "LDA": -4.8, "HSE06": -2.9}, "d15_pm_per_V": {"r²SCAN+rVV10": -0.4, "r²SCAN": -1.2, "PBEsol": -0.6, "LDA": 1.2, "HSE06": -1.4}, "d24_pm_per_V": {"r²SCAN+rVV10": 11.3, "r²SCAN": 11.3, "PBEsol": 12.4, "LDA": 13.2, "HSE06": 9.9}, "d33f_pm_per_V": {"r²SCAN+rVV10": -3.26, "r²SCAN": -2.7, "PBEsol": -3.13, "LDA": -3.32, "HSE06": -2.21}, "C11_C22_C33_GPa": {"r²SCAN+rVV10": [354, 378, 381], "r²SCAN": [338, 376, 382], "PBEsol": [344, 366, 368], "LDA": [362, 388, 387], "HSE06": [336, 391, 396]}, "C23_C13_C12_GPa": {"r²SCAN+rVV10": [132, 117, 147], "r²SCAN": [131, 109, 137], "PBEsol": [131, 117, 145], "LDA": [142, 133, 165], "HSE06": [134, 106, 135]}, "C44_C55_C66_GPa": {"r²SCAN+rVV10": [75, 76, 110], "r²SCAN": [74, 72, 106], "PBEsol": [71, 72, 105], "LDA": [72, 77, 112], "HSE06": [77, 70, 106]}, "Hill_bulk_and_shear_moduli_GPa": {"r²SCAN+rVV10": [212, 97], "r²SCAN": [205, 95], "PBEsol": [207, 93], "LDA": [224, 96], "HSE06": [207, 98]}, "gap_eV": {"r²SCAN+rVV10": 3.96, "r²SCAN": 4.0, "PBEsol": 3.51, "LDA": 3.52, "HSE06": 5.13}, "lattice_constants_A": {"r²SCAN+rVV10": [5.277, 5.088, 5.124], "r²SCAN": [5.292, 5.099, 5.137], "PBEsol": [5.262, 5.077, 5.111], "LDA": [5.216, 5.043, 5.073], "HSE06": [5.275, 5.085, 5.123]}, "what_explains_them_in_r²SCAN+rVV10": {"volume_per_cation_site_A3": 34.39, "density_g_per_cm3": 6.124, "by_element": {"Gd": {"coordination": 6.9, "bond_A": 2.323, "bader_charge_e": 2.21, "mean_born_charge_e": 4.06, "shift_against_O_pm_per_MV_per_cm": 1.41, "shift_against_O_pm_per_percent_of_strain": -1.53}, "Zr": {"coordination": 6.6, "bond_A": 2.143, "bader_charge_e": 2.69, "mean_born_charge_e": 5.35, "shift_against_O_pm_per_MV_per_cm": 1.16, "shift_against_O_pm_per_percent_of_strain": -0.95}, "O": {"coordination": 3.4, "bond_A": 2.148, "bader_charge_e": -1.35, "mean_born_charge_e": -2.68}}, "largest_shear_stress_that_the_held_shape_leaves_GPa": 0.8, "anions'_mean_polar_shift_A": 0.261, "vacancies'_and_guest_anions'_sites": [{"what": "anion vacancy", "bonded_sites": ["Zr", "Zr", "Zr"], "nearest_dopant_A": 4.4}], "effective_polar_frequency_per_cm": 288, "ions'_part_of_the_permittivity_33": {"linear": 26.8, "between fields of ±1 MV/cm": 27.0}, "with_the_ions_clamped": {"e33_C_per_m2": 0.61, "C33_GPa": 421}, "ions'_part_of_e33_C_per_m2": {"linear": -1.83, "between strains of ±0.5%": -1.83}}}, "tetragonal (P4₂/nmc)": {"mean_static_permittivity": {"r²SCAN+rVV10": 41.6, "r²SCAN": 47.8, "PBEsol": 43.8, "LDA": 35.9, "HSE06": 44.6}, "static_permittivity's_principal_values": {"r²SCAN+rVV10": [21.2, 51.3, 52.2], "r²SCAN": [21.0, 59.7, 62.7], "PBEsol": [23.0, 52.8, 55.6], "LDA": [24.1, 39.5, 44.3], "HSE06": [21.3, 55.3, 57.1]}, "mean_optical_permittivity": {"r²SCAN+rVV10": 5.05, "r²SCAN": 5.02, "PBEsol": 5.52, "LDA": 5.53, "HSE06": 4.69}, "Hill_bulk_and_shear_moduli_GPa": {"r²SCAN+rVV10": [193, 76]}, "gap_eV": {"r²SCAN+rVV10": 4.52, "r²SCAN": 4.54, "PBEsol": 3.95, "LDA": 3.91, "HSE06": 5.68}, "lattice_constants_A": {"r²SCAN+rVV10": [5.187, 5.102, 5.11], "r²SCAN": [5.213, 5.113, 5.121], "PBEsol": [5.163, 5.088, 5.098], "LDA": [5.099, 5.049, 5.061], "HSE06": [5.187, 5.096, 5.104]}, "share_of_Hf_and_Zr_with_eight_bonds_of_those_that_vacancies_allow": {"r²SCAN+rVV10": 0.99, "r²SCAN": 0.99, "PBEsol": 0.99, "LDA": 0.99, "HSE06": 0.99}, "what_explains_them_in_r²SCAN+rVV10": {"volume_per_cation_site_A3": 33.81, "density_g_per_cm3": 6.23, "by_element": {"Gd": {"coordination": 7.8, "bond_A": 2.343, "bader_charge_e": 2.22, "mean_born_charge_e": 4.07, "shift_against_O_pm_per_MV_per_cm": 1.51}, "Zr": {"coordination": 6.8, "bond_A": 2.158, "bader_charge_e": 2.69, "mean_born_charge_e": 5.43, "shift_against_O_pm_per_MV_per_cm": 1.84}, "O": {"coordination": 3.4, "bond_A": 2.168, "bader_charge_e": -1.35, "mean_born_charge_e": -2.71}}, "largest_shear_stress_that_the_held_shape_leaves_GPa": 0.4, "anions'_mean_tetragonal_shift_along_a_b_c_A": [0.22, 0.0, 0.06], "vacancies'_and_guest_anions'_sites": [{"what": "anion vacancy", "bonded_sites": ["Zr", "Zr", "Zr", "Zr"], "nearest_dopant_A": 4.0}], "effective_polar_frequency_per_cm": 224, "ions'_part_of_the_permittivity_33": {"linear": 46.2, "between fields of ±1 MV/cm": 46.4}}}, "monoclinic (P2₁/c)": {"mean_static_permittivity": {"r²SCAN+rVV10": 19.5, "r²SCAN": 19.9, "PBEsol": 20.3, "LDA": 19.1, "HSE06": 19.1}, "static_permittivity's_principal_values": {"r²SCAN+rVV10": [16.4, 20.2, 21.8], "r²SCAN": [16.9, 20.5, 22.2], "PBEsol": [17.1, 20.9, 22.9], "LDA": [16.1, 19.7, 21.6], "HSE06": [16.5, 19.6, 21.3]}, "mean_optical_permittivity": {"r²SCAN+rVV10": 4.8, "r²SCAN": 4.77, "PBEsol": 5.2, "LDA": 5.2, "HSE06": 4.44}, "Hill_bulk_and_shear_moduli_GPa": {"r²SCAN+rVV10": [179, 85]}, "gap_eV": {"r²SCAN+rVV10": 4.09, "r²SCAN": 4.13, "PBEsol": 3.64, "LDA": 3.6, "HSE06": 5.28}, "lattice_constants_A": {"r²SCAN+rVV10": [5.331, 5.173, 5.234], "r²SCAN": [5.361, 5.193, 5.233], "PBEsol": [5.327, 5.168, 5.218], "LDA": [5.275, 5.127, 5.186], "HSE06": [5.35, 5.187, 5.209]}, "what_explains_them_in_r²SCAN+rVV10": {"angles_deg": [90.0, 90.0, 99.1], "volume_per_cation_site_A3": 35.63, "density_g_per_cm3": 5.912, "by_element": {"Gd": {"coordination": 6.8, "bond_A": 2.298, "bader_charge_e": 2.2, "mean_born_charge_e": 3.97, "shift_against_O_pm_per_MV_per_cm": 0.55}, "Zr": {"coordination": 6.6, "bond_A": 2.139, "bader_charge_e": 2.68, "mean_born_charge_e": 5.27, "shift_against_O_pm_per_MV_per_cm": 0.58}, "O": {"coordination": 3.4, "bond_A": 2.146, "bader_charge_e": -1.35, "mean_born_charge_e": -2.64}}, "largest_shear_stress_that_the_held_shape_leaves_GPa": 0.4, "vacancies'_and_guest_anions'_sites": [{"what": "anion vacancy", "bonded_sites": ["Zr", "Zr", "Zr"], "nearest_dopant_A": 3.6}], "effective_polar_frequency_per_cm": 343, "ions'_part_of_the_permittivity_33": {"linear": 15.3, "between fields of ±1 MV/cm": 15.3}}}}, "changes": {"from": "ZrO2, stress-free", "the polar phase's mean static permittivity": {"r²SCAN+rVV10": 1.6, "r²SCAN": 1.4, "PBEsol": 1.3, "LDA": 3.1, "HSE06": 1.4, "methods_agree_on_the_sign": "yes"}, "the polar phase's e33, in C/m²": {"r²SCAN+rVV10": 0.44, "r²SCAN": 0.47, "PBEsol": 0.43, "LDA": 0.52, "HSE06": 0.55, "methods_agree_on_the_sign": "yes"}, "the polar phase's d33 with its plane clamped, in pm/V": {"r²SCAN+rVV10": 1.17, "r²SCAN": 1.2, "PBEsol": 1.16, "LDA": 1.44, "HSE06": 1.35, "methods_agree_on_the_sign": "yes"}, "the tetragonal phase's mean static permittivity": {"r²SCAN+rVV10": -7.1, "r²SCAN": -9.0, "PBEsol": -7.7, "LDA": -4.3, "HSE06": -7.7, "methods_agree_on_the_sign": "yes"}, "the monoclinic phase's mean static permittivity": {"r²SCAN+rVV10": -0.3, "r²SCAN": -0.2, "PBEsol": -0.3, "LDA": -0.4, "HSE06": -0.1, "methods_agree_on_the_sign": "too close to tell"}}, "r²SCAN+rVV10_structure_of_the_polar_phase": {"cell_A": [[10.553, 0.0, 0.0], [0.0, 10.176, 0.0], [0.0, 0.0, 10.249]], "fractional_positions": {"Gd": "0.9930 0.9924 0.9891; 0.7636 0.4940 0.7507", "Zr": "0.9827 0.9952 0.4965; 0.9979 0.7616 0.7373; 0.0138 0.7590 0.2471; 0.9880 0.4925 0.0030; 0.9853 0.4899 0.4986; 0.0142 0.2585 0.7486; 0.0147 0.2605 0.2488; 0.7598 0.9949 0.7453; 0.7673 0.9929 0.2472; 0.7320 0.7619 0.0029; 0.7325 0.7602 0.4978; 0.7656 0.4932 0.2484; 0.7364 0.2607 0.0023; 0.7332 0.2575 0.4963; 0.4853 0.9961 0.0022; 0.4830 0.9894 0.5027; 0.5134 0.7604 0.7565; 0.5158 0.7578 0.2537; 0.4845 0.4931 0.0023; 0.4879 0.4905 0.5005; 0.5180 0.2536 0.7522; 0.5153 0.2581 0.2498; 0.2637 0.9868 0.7504; 0.2665 0.9928 0.2547; 0.2464 0.7619 0.0153; 0.2336 0.7570 0.5017; 0.2728 0.4730 0.7411; 0.2658 0.4923 0.2559; 0.2342 0.2600 0.0049; 0.2337 0.2524 0.4966", "O": "0.8544 0.8526 0.8641; 0.8781 0.8607 0.6166; 0.8647 0.8570 0.3718; 0.8812 0.8511 0.1249; 0.9532 0.5954 0.8282; 0.8320 0.6037 0.5656; 0.9356 0.5910 0.3182; 0.8189 0.5915 0.0676; 0.8774 0.3468 0.8799; 0.8885 0.3527 0.6181; 0.8633 0.3602 0.3740; 0.8842 0.3606 0.1275; 0.9308 0.0858 0.7942; 0.8107 0.0881 0.5601; 0.9334 0.0927 0.3188; 0.8138 0.0958 0.0735; 0.6121 0.9006 0.8754; 0.6286 0.8888 0.6262; 0.6138 0.8935 0.3761; 0.6329 0.8955 0.1260; 0.6608 0.6609 0.8391; 0.5734 0.6505 0.5835; 0.6822 0.6586 0.3246; 0.5670 0.6575 0.0804; 0.6077 0.3898 0.8786; 0.6285 0.3842 0.6184; 0.6147 0.3940 0.3712; 0.6348 0.3955 0.1248; 0.6841 0.1613 0.8225; 0.5667 0.1517 0.5746; 0.6811 0.1597 0.3184; 0.5654 0.1624 0.0712; 0.3661 0.8607 0.8808; 0.3796 0.8527 0.6273; 0.3642 0.8562 0.3772; 0.3881 0.8598 0.1291; 0.3955 0.6060 0.8350; 0.3221 0.5890 0.5749; 0.4331 0.5932 0.3285; 0.3212 0.5943 0.0840; 0.3681 0.3519 0.8724; 0.3831 0.3524 0.6256; 0.3659 0.3560 0.3758; 0.3855 0.3596 0.1246; 0.4291 0.0900 0.8208; 0.3148 0.0878 0.5748; 0.4320 0.0926 0.3264; 0.3178 0.0933 0.0764; 0.1274 0.8447 0.8641; 0.1285 0.8944 0.6215; 0.1139 0.8915 0.3743; 0.1439 0.8901 0.1284; 0.0815 0.6477 0.5903; 0.1811 0.6564 0.3294; 0.0763 0.6584 0.0708; 0.1259 0.3997 0.8723; 0.1357 0.3861 0.6222; 0.1158 0.3919 0.3747; 0.1372 0.4002 0.1264; 0.1727 0.1440 0.8341; 0.0671 0.1584 0.5678; 0.1821 0.1577 0.3229; 0.0710 0.1731 0.0772"}}, "run_times": ["one phase's search with PET-MAD, and its r²SCAN+rVV10 relaxations in our DFT code, 3 runs (95 atoms): 786 to 901 s each on 4 vCPUs (AMD EPYC).", "one phase's search with PET-MAD, and its r²SCAN+rVV10 relaxations in our DFT code, 3 runs (95 atoms): 979 to 1,128 s each on 8 vCPUs (AMD EPYC).", "r²SCAN+rVV10 relaxations and responses to fields and strains, for 3 phases, in our DFT code (95 atoms): 3,745 s on 8 vCPUs (AMD EPYC).", "the phases relaxed again in r²SCAN, in our DFT code, with steps from PET-MAD (95 atoms): 197 s on 4 vCPUs (AMD EPYC).", "r²SCAN relaxations and responses to fields and strains, for 3 phases, in our DFT code (95 atoms): 2,028 s on 8 vCPUs (AMD EPYC).", "the phases relaxed again in PBEsol, in our DFT code, with steps from PET-MAD (95 atoms): 137 s on 4 vCPUs (AMD EPYC).", "PBEsol relaxations and responses to fields and strains, for 3 phases, in our DFT code (95 atoms): 1,521 s on 8 vCPUs (AMD EPYC).", "the phases relaxed again in LDA, in our DFT code, with steps from PET-MAD (95 atoms): 175 s on 4 vCPUs (AMD EPYC).", "LDA relaxations and responses to fields and strains, for 3 phases, in our DFT code (95 atoms): 1,333 s on 8 vCPUs (AMD EPYC).", "HSE06 relaxations and responses to fields and strains, for 3 phases, in our DFT code (95 atoms): 346 s on one H200."]}